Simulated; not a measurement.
{"formula": "WRhPt4", "space_group": "Pmmm", "property": "magnetic ground state among collinear orders", "method": {"name": "r²SCAN", "program": "dft", "known_error": "On metals with no moment on V to Ni or in an f shell in our tests, it told rightly whether a magnet has a net moment or is an antiferromagnet in 4 of 7, gave moments to 7 of 18 that have no magnetic order, and made weak magnets' moments several times too large. Its competing phases and elements may have used any of our builds. Put on one zero, their energies agreed within 0.13 meV per atom in nine of ten, but about one magnetic run in fifty ended in another state."}, "notes": ["The moments are spins alone, and a site's is that within a sphere whose radius is about 0.4 of its atom's shortest bond.", "A label such as Pt1 counts that element's sites, in the structure's order.", "The values with spin–orbit coupling rest on a further run, with no atom moved and the spins started along c. All the others leave it out.", "The magnetic orders were compared without spin–orbit coupling, which is strong on Rh, and can change which is lowest.", "r²SCAN can give a metal moments that are too large, or that the real one lacks, and can choose the wrong order."], "caution": "Some of these results are doubtful; see the notes after them.", "structure": {"cell": {"a": 2.765, "b": 3.952, "c": 8.256}, "sites": [["W", "1a", 0, 0, 0], ["Rh", "1h", 0.5, 0.5, 0.5], ["Pt", "2q", 0, 0, 0.3323], ["Pt", "2t", 0.5, 0.5, 0.1624]], "relaxed_in": "r²SCAN", "starting_structure": "a calculated one from the Alexandria database"}, "values": {"magnetic_order": "ferromagnetic", "kind_of_order_is_decided_in_this_method": false, "net_moment_μB_per_formula_unit": 1.36, "magnetisation_T": 0.18, "site_moments_μB": {"Rh": 0.88, "Pt1": 0.2, "Pt2": 0.07}, "spin_polarisation_at_fermi_level_percent": -3, "with_spin_orbit": {"sizes_of_spin_moments_μB": {"Rh": 0.74, "Pt": {"from": 0.06, "to": 0.17}}, "net_spin_moment_μB_per_formula_unit": 1.12}, "without_it_on_the_same_k_points": {"sizes_of_spin_moments_μB": {"Rh": 0.85, "Pt": {"from": 0.08, "to": 0.2}}, "net_spin_moment_μB_per_formula_unit": 1.32}, "list_of_orders": [{"order": "parallel spins", "energy_meV_per_magnetic_atom": 0}, {"order": "spins opposed in none of the Rh–Rh pairs at 2.77 Å, none at 3.95 Å and all at 8.26 Å", "energy_meV_per_magnetic_atom": 2.7}, {"order": "spins opposed in half of the Rh–Rh pairs at 2.77 Å, none at 3.95 Å and none at 8.26 Å (0.4 μB on Rh)", "energy_meV_per_magnetic_atom": 47}, {"order": "spins opposed in none of the Rh–Rh pairs at 2.77 Å, half at 3.95 Å and none at 8.26 Å (0.6 μB on Rh)", "energy_meV_per_magnetic_atom": 47}, {"order": "spins opposed in all of the Rh–Rh pairs at 2.77 Å, all at 3.95 Å and all at 8.26 Å (0.5 μB on Rh)", "energy_meV_per_magnetic_atom": 51}]}, "ground_state": {"method": "r²SCAN", "program": "dft", "energy_above_hull_meV_per_atom": 63}, "notes_on_the_results": {"notes": ["By their coarse meshes of k-points, the list's energies can be several meV off.", "The polarisation is averaged over about 0.1 eV, and is negative since it favours the minority spin.", "The magnetic order is undecided, since the lowest states are too close to rank with confidence. One of them has opposed spins and no net moment, and the values are for another.", "This is the lowest state found from 12 collinear starts. The list's distances and energies, per Rh, are from rougher runs with fewer k-points, on the structure relaxed from parallel spins. With the two compared states relaxed and with the full k-points, the best other state lies 3.8 meV per Rh higher. The list leaves out further states, from +52 up.", "By our own fit to the orders' energies, the couplings compete. So a non-collinear order, which this search leaves out, may be lower."]}}